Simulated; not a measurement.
{"material": "Two layers of GaSe-type GaInSe₂ (Se–Ga–In–Se from the bottom), parallel", "series": ["One layer on GaSe-type GaInSe₂ (Se–Ga–In–Se from the bottom), parallel, on a common lattice: the upper layer changes", "GaSe-type GaInSe₂ (Se–Ga–In–Se from the bottom) on one layer, parallel, on a common lattice: the lower layer changes"], "method": "Plane-wave PAW DFT in VASP, with static nuclei and a dipole correction, for a free-standing stack. It's relaxed in r²SCAN+rVV10 at 480 eV and 12×12 k-points, and again in each of rev-vdW-DF2, optB86b-vdW and LDA, on that method's own lattice. The lattice is the lone layer's. HSE06-D3(BJ) gives single points on the r²SCAN+rVV10 structures, at 350 eV and 6×6 k-points. Levels are generalised Kohn–Sham ones, on the mesh and the lines of symmetry, or for HSE06 on its mesh and at the main method's edges and valleys. Spin–orbit coupling is left out unless it's named, and starts with spin were tried in r²SCAN+rVV10. Each layer's type of structure is assumed, and it may never have been made in that form. The whole upper layer is shifted along the cell's long diagonal, and at each shift only its mean place in the plane is held. Each stacking keeps its symmetry, which in the hollows is threefold. Barriers and stresses are read from a Fourier series through those energies and slopes. Real bilayers switch by moving their walls, so the barrier gives no coercive field. The FFT grids are set by hand, so that compared runs share them, and VASP warns wherever one is under its accurate size.", "definitions": "In the eclipsed stacking the facing anions lie over each other, and the hollow ones are a third and two thirds of the cell's long diagonal from it. A stacking's letters are its planes' sites from the bottom, with capitals for the anions and a space between layers. Two layers are parallel if the sites run the same way from the first plane of each to its second. The binding energy is against the layers alone on the same lattice, per area of one interface, and a spacing is between the facing planes of atoms. The potential's step is the electrostatic potential in the vacuum above less that below, and so is positive where the dipole points up. An electron's vacuum level is that much higher below than above. The polarisation is the dipole per area, which is ε₀ times the step. The moved electrons are those that cross the middle of a gap as the layers are put together.", "known_errors": ["Against measurements, r²SCAN+rVV10's mean absolute error, as a share of their mean, is 16% for the steps of BN's and four dichalcogenides' parallel stacks of 2 to 6 layers (chiefly Wang et al., arXiv:2108.07659, and Cao et al., arXiv:2407.20303; 14 values, mostly too low; 18% in changes between like cases, with 13 of 16 the right way; mark met); 2.8% for a BN bilayer's steps up to 1.7 GPa (arXiv:2609.30491; 5 values, mostly too high; 13% in changes between like cases, with 10 of 10 the right way; mark met); 6% for the splittings at K between the layers of WSe₂ (2 values; 36% in changes between like cases, with 1 of 1 the right way; mark met); 7% for bilayers' shear modes (10 values, mostly too low; 29% in changes between like cases, with 4 of 4 the right way; mark met); 6% for their breathing modes (7 values, mostly too low; 48% in changes between like cases, with 5 of 5 the right way; mark met); 51% for a shear wall's width in WS₂ (Weston et al., arXiv:1911.12664, who don't define it; 1 value, too high; mark missed); 0.3% for hexagonal layers' lattice constants, against their bulk crystals' (11 values, mostly too high; 2.2% in changes between like cases, with 53 of 53 the right way; mark met); 1.6% for the distances between layers' middles, against their bulk crystals' (13 values, mostly too high; 3.4% in changes between like cases, with 67 of 67 the right way; mark met). The marks are our own, and were set beforehand.", "Barriers and binding energies weren't checked against measurements. In an early sample of these bilayers, the bridge's energy differs from the RPA's by 6% (40 cases, and 30% at worst) in r²SCAN+rVV10, and by 77% (40 cases, mostly above, and 124% at worst) in HSE06-D3(BJ). Neither the RPA nor HSE06-D3(BJ) has its own spacings, on which that energy depends steeply.", "The LDA has no long-range dispersion. Its binding energies in an early sample of bilayers differ from r²SCAN+rVV10's by 34% (144 cases, mostly below, and 50% at worst).", "In an early sample, Quantum ESPRESSO differs from VASP by 7% (47 cases, mostly below, and at worst −9.9 against +1.9 mV) in the step, and 11% (56 cases, mostly below, and 18% at worst) in the bridge's energy. Each such percentage is the sum of the differences' sizes over the sum of the values'. A later case can differ by more than the sample's worst.", "A Janus layer's own step differs between the codes through Quantum ESPRESSO's potentials, which were made for PBE. In one MoSSe layer its step is 11% under VASP's with PseudoDojo's and 5% over with SG15's, while harder potentials move VASP's by under 2%.", "Band edges and gaps weren't checked against measurements. These methods' gaps, HSE06's included, are usually under a free layer's quasiparticle gap."], "layers_from_the_bottom": [{"layer": "GaSe-type GaInSe₂ (Se–Ga–In–Se from the bottom)", "structure": "of GaSe's type", "r²SCAN+rVV10": {"own_lattice_constant_A": 3.873, "strain_percent": 0.0, "size_of_its_own_step_V": 0.255}}], "symmetry": "The two hollow stackings aren't related by symmetry, so they can differ in energy, and their dipoles needn't be opposite.", "lattice_constant_A": {"r²SCAN+rVV10": 3.873, "rev-vdW-DF2": 3.904, "optB86b-vdW": 3.893, "LDA": 3.823}, "binding_energy_in_the_lower_hollow_meV_per_A2": {"r²SCAN+rVV10": 14.91, "LDA": 9.88}, "stackings": {"first hollow": {"sites": "AbbA BccB", "spacing_A": {"r²SCAN+rVV10": 3.202, "rev-vdW-DF2": 3.095, "optB86b-vdW": 3.1, "LDA": 2.963}, "potential's_step_mV": {"r²SCAN+rVV10": -505.1, "rev-vdW-DF2": -394.9, "optB86b-vdW": -421.7, "LDA": -477.7, "HSE06-D3(BJ)": -507.3}, "upward_force_left_on_the_upper_layer_eV_per_A_per_cell": {"HSE06-D3(BJ)": -0.09}, "electrons_moved_up_1e12_per_cm2": {"r²SCAN+rVV10": [0.11]}, "shear_mode_of_rigid_layers_per_cm": {"r²SCAN+rVV10": 13.0, "optB86b-vdW": 13.4, "LDA": 14.5}, "breathing_mode_of_rigid_layers_per_cm": {"r²SCAN+rVV10": 23.3, "rev-vdW-DF2": 23.7, "optB86b-vdW": 23.8, "LDA": 24.8}, "gap_eV": {"r²SCAN+rVV10": 1.472, "rev-vdW-DF2": 0.923, "rev-vdW-DF2 with spin–orbit coupling": 0.893, "optB86b-vdW": 0.995, "LDA": 1.039, "HSE06": 1.853}, "valence_and_conduction_edges_against_the_vacuum_above_eV": {"r²SCAN+rVV10": [-6.087, -4.615], "rev-vdW-DF2": [-5.954, -5.03], "rev-vdW-DF2 with spin–orbit coupling": [-5.91, -5.018], "optB86b-vdW": [-5.938, -4.943], "LDA": [-5.933, -4.894], "HSE06": [-6.317, -4.464]}, "their_places": {"r²SCAN+rVV10": ["0.18 of the way from Γ to K, with 33% and 67% on the layers from the bottom", "Γ, with 71% and 29% on the layers from the bottom"], "rev-vdW-DF2 with spin–orbit coupling": ["0.19 of the way from Γ to K, with 37% and 63% on the layers from the bottom", "Γ, with 60% and 40% on the layers from the bottom"], "HSE06": ["0.18 of the way from Γ to K, with 34% and 66% on the layers from the bottom", "Γ, with 72% and 28% on the layers from the bottom"]}}, "second hollow": {"sites": "AbbA CaaC", "energy_over_the_first_hollow_meV_per_cell": {"r²SCAN+rVV10": 3.18, "LDA": 5.25, "HSE06-D3(BJ)": 4.73}, "spacing_A": {"r²SCAN+rVV10": 3.225, "rev-vdW-DF2": 3.122, "optB86b-vdW": 3.122, "LDA": 2.994}, "potential's_step_mV": {"r²SCAN+rVV10": -483.6, "rev-vdW-DF2": -359.6, "optB86b-vdW": -386.6, "LDA": -430.6, "HSE06-D3(BJ)": -489.2}, "upward_force_left_on_the_upper_layer_eV_per_A_per_cell": {"HSE06-D3(BJ)": -0.089}, "electrons_moved_up_1e12_per_cm2": {"r²SCAN+rVV10": [-0.91]}, "shear_mode_of_rigid_layers_per_cm": {"r²SCAN+rVV10": 12.2, "optB86b-vdW": 12.6, "LDA": 13.4}, "breathing_mode_of_rigid_layers_per_cm": {"r²SCAN+rVV10": 23.3, "rev-vdW-DF2": 23.7, "optB86b-vdW": 23.8, "LDA": 24.5}, "gap_eV": {"r²SCAN+rVV10": 1.476, "rev-vdW-DF2": 0.927, "rev-vdW-DF2 with spin–orbit coupling": 0.899, "optB86b-vdW": 0.998, "LDA": 1.046, "HSE06": 1.856}, "valence_and_conduction_edges_against_the_vacuum_above_eV": {"r²SCAN+rVV10": [-6.086, -4.611], "rev-vdW-DF2": [-5.948, -5.021], "rev-vdW-DF2 with spin–orbit coupling": [-5.908, -5.009], "optB86b-vdW": [-5.932, -4.934], "LDA": [-5.926, -4.88], "HSE06": [-6.318, -4.462]}, "their_places": {"r²SCAN+rVV10": ["0.18 of the way from Γ to K, with 34% and 66% on the layers from the bottom", "Γ, with 70% and 30% on the layers from the bottom"], "rev-vdW-DF2 with spin–orbit coupling": ["0.19 of the way from Γ to K, with 38% and 62% on the layers from the bottom", "Γ, with 60% and 40% on the layers from the bottom"], "HSE06": ["0.17 of the way from Γ to M, with 35% and 65% on the layers from the bottom", "Γ, with 71% and 29% on the layers from the bottom"]}}, "bridge": {"sites": "midway between the hollows", "energy_over_the_first_hollow_meV_per_cell": {"r²SCAN+rVV10": 17.33, "LDA": 20.05, "HSE06-D3(BJ)": 26.74}, "spacing_A": {"r²SCAN+rVV10": 3.338, "LDA": 3.125}, "potential's_step_mV": {"r²SCAN+rVV10": -484.7, "LDA": -439.2, "HSE06-D3(BJ)": -489.4}, "upward_force_left_on_the_upper_layer_eV_per_A_per_cell": {"HSE06-D3(BJ)": -0.087}}, "eclipsed": {"sites": "AbbA AbbA", "energy_over_the_first_hollow_meV_per_cell": {"r²SCAN+rVV10": 76.0, "LDA": 70.96, "HSE06-D3(BJ)": 120.97}, "spacing_A": {"r²SCAN+rVV10": 3.906, "rev-vdW-DF2": 3.807, "optB86b-vdW": 3.801, "LDA": 3.742}, "potential's_step_mV": {"r²SCAN+rVV10": -462.2, "rev-vdW-DF2": -332.0, "optB86b-vdW": -358.9, "LDA": -406.7, "HSE06-D3(BJ)": -468.2}, "upward_force_left_on_the_upper_layer_eV_per_A_per_cell": {"HSE06-D3(BJ)": -0.077}}}, "sliding_between_the_hollows": {"change_in_the_step_from_the_first_to_the_second_mV": {"r²SCAN+rVV10": 21.6, "rev-vdW-DF2": 35.3, "optB86b-vdW": 35.1, "LDA": 47.1, "HSE06-D3(BJ)": 18.1}, "half_the_change_in_polarisation_pC_per_m": {"r²SCAN+rVV10": 0.095, "rev-vdW-DF2": 0.156, "optB86b-vdW": 0.156, "LDA": 0.209, "HSE06-D3(BJ)": 0.08}, "methods_agree_on_that_change's_sign": "yes", "methods_agree_on_the_lower_hollow": "yes", "barrier_from_the_lower_hollow_meV_per_cell": {"r²SCAN+rVV10": 17.35, "LDA": 20.12}, "barrier_from_the_lower_hollow_meV_per_A2": {"r²SCAN+rVV10": 1.336, "LDA": 1.59}, "barrier_from_the_higher_hollow_meV_per_cell": {"r²SCAN+rVV10": 14.16, "LDA": 14.88}, "largest_shear_stress_out_of_the_lower_hollow_MPa": {"r²SCAN+rVV10": 283.0, "LDA": 358.0}}, "r²SCAN+rVV10_along_the_long_diagonal": {"shift_from_the_eclipsed_stacking_A": [0.0, 1.118, 2.236, 2.795, 3.354, 3.913, 4.472, 5.59], "energy_meV_per_cell": [76.0, 48.47, 0.0, 9.53, 17.33, 11.49, 3.18, 48.66], "spacing_A": [3.906, 3.607, 3.202, 3.274, 3.338, 3.289, 3.225, 3.61], "potential's_step_mV": [-462.2, -471.2, -505.1, -494.9, -484.7, -482.2, -483.6, -469.4]}, "r²SCAN+rVV10_structure_in_the_first_hollow": {"cell_A": [[3.3537, -1.9363, 0.0], [3.3537, 1.9363, 0.0], [0.0, 0.0, 28.0]], "fractional_positions": {"Se": "0.0000 0.0000 0.2614; 0.0000 0.0000 0.4428; 0.3333 0.3333 0.5572; 0.3333 0.3333 0.7386", "Ga": "0.3333 0.3333 0.3013; 0.6667 0.6667 0.5971", "In": "0.3333 0.3333 0.3946; 0.6667 0.6667 0.6904"}}, "run_times": ["r²SCAN+rVV10 relaxation in VASP, 3 runs (4 atoms): 171 to 570 s each on 8 vCPUs (AMD EPYC).", "r²SCAN+rVV10 relaxation in VASP, 3 runs (8 atoms): 747 to 956 s each on 16 vCPUs (AMD EPYC).", "r²SCAN+rVV10 relaxation in VASP, 6 runs (8 atoms): 469 to 763 s each on 32 vCPUs (AMD EPYC, Intel Xeon).", "r²SCAN+rVV10 single point and bands in VASP, 2 runs (8 atoms): 301 to 453 s each on 32 vCPUs (AMD EPYC).", "r²SCAN+rVV10 single points in VASP, 2 runs (8 atoms): 1,161 to 1,430 s each on 16 vCPUs (AMD EPYC).", "rev-vdW-DF2 relaxation in VASP, 5 runs (4 to 8 atoms): 78 to 511 s each on 8 vCPUs (AMD EPYC, Intel Xeon).", "rev-vdW-DF2 relaxation in VASP, 5 runs (8 atoms): 345 to 598 s each on 16 vCPUs (AMD EPYC).", "rev-vdW-DF2 single point and bands in VASP, 2 runs (8 atoms): 158 to 198 s each on 16 vCPUs (AMD EPYC).", "rev-vdW-DF2 single point and bands with spin–orbit coupling in VASP, 2 runs (8 atoms): 689 to 715 s each on 32 vCPUs (AMD EPYC, Intel Xeon).", "rev-vdW-DF2 single points in VASP, 2 runs (8 atoms): 794 to 821 s each on 8 vCPUs (AMD EPYC).", "optB86b-vdW relaxation in VASP, 5 runs (4 to 8 atoms): 112 to 549 s each on 8 vCPUs (AMD EPYC).", "optB86b-vdW relaxation in VASP, 5 runs (8 atoms): 266 to 481 s each on 16 vCPUs (AMD EPYC).", "optB86b-vdW single point and bands in VASP, 2 runs (8 atoms): 215 to 216 s each on 16 vCPUs (AMD EPYC, Intel Xeon).", "optB86b-vdW single points in VASP, 2 runs (8 atoms): 771 to 1,407 s each on 8 vCPUs (AMD EPYC).", "LDA relaxation in VASP, 5 runs (4 to 8 atoms): 41 to 213 s each on 8 vCPUs (AMD EPYC, Intel Xeon).", "LDA relaxation in VASP, 5 runs (8 atoms): 329 to 506 s each on 16 vCPUs (AMD EPYC, Intel Xeon).", "LDA single point and bands in VASP, 2 runs (8 atoms): 110 to 161 s each on 16 vCPUs (AMD EPYC, Intel Xeon).", "LDA single points in VASP, 2 runs (8 atoms): 614 to 627 s each on 8 vCPUs (AMD EPYC).", "HSE06-D3(BJ) single point in VASP, 4 runs (8 atoms): 643 to 752 s each on 32 vCPUs (AMD EPYC, Intel Xeon).", "r²SCAN+rVV10 single points with spin in VASP, 2 runs (8 atoms): 717 to 904 s each on 16 vCPUs (AMD EPYC).", "r²SCAN+rVV10 single points of the layers, together and alone, in VASP, 2 runs (8 atoms): 438 to 560 s each on 16 vCPUs (AMD EPYC)."]}